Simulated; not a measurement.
{"series": "Hf(CH3)2* → Hf(CH3)* + CH3*, on the clean faces of conductors", "what_changes": "the face", "about": "These values are gathered from the members' own records, and the series may have further members that aren't given here. A pair of members is compared in the methods that have both. The methods disagree on it if two put it in opposite orders, each by more than any stated margin, and it's otherwise too close to tell if one is within that margin. Signs are counted likewise. A percentage is null where the mean size is within the margin. Agreement between methods doesn't show that they're right.", "quantities": [{"quantity": "the reaction's energy, in eV", "methods_and_checks": ["Plane-wave PAW DFT. rev-vdW-DF2 made the structures and vibrations, from starts that learned potentials proposed, and r²SCAN+rVV10, optB88-vdW and RPBE are single points on those structures. optB88-vdW is close kin to rev-vdW-DF2, so their agreement shows little, and RPBE has no dispersion, so it binds large fragments too weakly. A star marks what is adsorbed. Each fragment is alone in its cell on a clean face, where a film that grows is crowded and rough. Energies are electronic, with no zero-point energy unless they say so. Against 9 binding energies of H, O and small molecules on Ru, Rh and Ir, derived from measurements, the mean absolute error was 0.33 eV (29% of the mean size) in rev-vdW-DF2, 0.49 (43%) in r²SCAN+rVV10, 0.33 (29%) in optB88-vdW and 0.29 (25%) in RPBE. In rev-vdW-DF2, all of them were too strong. RPBE's error is mostly that of NH₃ and two alkanes, which it binds too weakly or not at all. In rev-vdW-DF2, 7 differences between them of over 0.2 eV (0.61 on average) were 25% off, and 100% had the right sign. So rev-vdW-DF2 missed our pass mark (0.2 eV and 25%, with differences under 50% off and 85% right in sign). Trends between faces are barely tested. No measured case had a halogen, a precursor or a large ligand, or was on Mo or a compound. In all 26 whole reactions that were checked against tabulated enthalpies (of metal halides, carbonyls and RuO₄), all four methods put the way from the gaseous precursor to the film too far uphill, by a mean 1.6 to 1.9 eV a molecule (47% to 57% of the mean size). Their spread doesn't show this error, and how it's shared among the steps is unknown."], "members": [{"member": "HfN(100)", "rev-vdW-DF2": 0.91, "r²SCAN+rVV10": 0.81, "optB88-vdW": 0.82, "RPBE": 0.66}, {"member": "HfSi(210)", "rev-vdW-DF2": 0.99, "r²SCAN+rVV10": 1.15, "optB88-vdW": 1.06, "RPBE": 1.17}], "agreement": {"margin": 0.05, "all methods but RPBE": {"on_each_member's_sign": {"agree": 2, "disagree": 0}, "on_each_pair's_order": {"agree": 1, "disagree": 0}}, "all methods": {"on_each_member's_sign": {"agree": 2, "disagree": 0}, "on_each_pair's_order": {"agree": 1, "disagree": 0}}, "r²SCAN+rVV10 against rev-vdW-DF2": {"on_each_member's_sign": {"agree": 2, "disagree": 0}, "on_each_pair's_order": {"agree": 1, "disagree": 0}, "mean_difference": 0.03, "mean_absolute_difference_as_percent_of_the_mean_size": 13.7, "mean_absolute_difference_in_changes_between_members_as_percent_of_their_mean_size": 325.0}, "optB88-vdW against rev-vdW-DF2": {"on_each_member's_sign": {"agree": 2, "disagree": 0}, "on_each_pair's_order": {"agree": 1, "disagree": 0}, "mean_difference": -0.01, "mean_absolute_difference_as_percent_of_the_mean_size": 8.4, "mean_absolute_difference_in_changes_between_members_as_percent_of_their_mean_size": 200.0}, "RPBE against rev-vdW-DF2": {"on_each_member's_sign": {"agree": 2, "disagree": 0}, "on_each_pair's_order": {"agree": 1, "disagree": 0}, "mean_difference": -0.035, "mean_absolute_difference_as_percent_of_the_mean_size": 22.6, "mean_absolute_difference_in_changes_between_members_as_percent_of_their_mean_size": 537.5}}}, {"quantity": "the barrier, as the rise from the reactants to the highest of them, the top and the products, in eV", "methods_and_checks": ["Plane-wave PAW DFT. rev-vdW-DF2 made the structures and vibrations, from starts that learned potentials proposed, and r²SCAN+rVV10, optB88-vdW and RPBE are single points on those structures. optB88-vdW is close kin to rev-vdW-DF2, so their agreement shows little, and RPBE has no dispersion, so it binds large fragments too weakly. A star marks what is adsorbed. Each fragment is alone in its cell on a clean face, where a film that grows is crowded and rough. Energies are electronic, with no zero-point energy unless they say so. Against 15 barriers of small molecules on Ru, Rh, Ir and NiAl, derived from measurements (three are those of functionals that match molecular beams, one of them RPBE), the mean absolute error was 0.41 eV (46% of the mean size) in rev-vdW-DF2, 0.50 (55%) in r²SCAN+rVV10, 0.35 (39%) in optB88-vdW and 0.16 (18%) in RPBE. On average rev-vdW-DF2 put the 7 from the gas 0.56 eV (77%) too low, the 5 splittings on the surface 0.29 eV (31%) too low and the 3 recombinations 0.28 eV (22%) too high. In rev-vdW-DF2, 29 differences between them of over 0.2 eV (0.87 on average) were 58% off, and 86% had the right sign. So rev-vdW-DF2 missed our pass mark (0.2 eV and 25%, with differences under 50% off and 85% right in sign). RPBE met it. Trends between faces are barely tested. No measured case had a halogen, a precursor or a large ligand, or was on Mo or a silicide. In all 26 whole reactions that were checked against tabulated enthalpies (of metal halides, carbonyls and RuO₄), all four methods put the way from the gaseous precursor to the film too far uphill, by a mean 1.6 to 1.9 eV a molecule (47% to 57% of the mean size). Their spread doesn't show this error, and how it's shared among the steps is unknown."], "members": [{"member": "HfN(100)", "rev-vdW-DF2": 1.33, "r²SCAN+rVV10": 1.37, "optB88-vdW": 1.27, "RPBE": 1.32}, {"member": "HfSi(210)", "rev-vdW-DF2": 1.38, "r²SCAN+rVV10": 1.59, "optB88-vdW": 1.37, "RPBE": 1.47}], "agreement": {"margin": 0.05, "all methods but RPBE": {"on_each_member's_sign": {"agree": 2, "disagree": 0}, "on_each_pair's_order": {"agree": 0, "disagree": 0, "too_close_to_tell": 1}}, "all methods": {"on_each_member's_sign": {"agree": 2, "disagree": 0}, "on_each_pair's_order": {"agree": 0, "disagree": 0, "too_close_to_tell": 1}}, "r²SCAN+rVV10 against rev-vdW-DF2": {"on_each_member's_sign": {"agree": 2, "disagree": 0}, "on_each_pair's_order": {"agree": 0, "disagree": 0, "too_close_to_tell": 1}, "mean_difference": 0.125, "mean_absolute_difference_as_percent_of_the_mean_size": 9.2, "mean_absolute_difference_in_changes_between_members_as_percent_of_their_mean_size": null}, "optB88-vdW against rev-vdW-DF2": {"on_each_member's_sign": {"agree": 2, "disagree": 0}, "on_each_pair's_order": {"agree": 0, "disagree": 0, "too_close_to_tell": 1}, "mean_difference": -0.035, "mean_absolute_difference_as_percent_of_the_mean_size": 2.6, "mean_absolute_difference_in_changes_between_members_as_percent_of_their_mean_size": null}, "RPBE against rev-vdW-DF2": {"on_each_member's_sign": {"agree": 2, "disagree": 0}, "on_each_pair's_order": {"agree": 0, "disagree": 0, "too_close_to_tell": 1}, "mean_difference": 0.04, "mean_absolute_difference_as_percent_of_the_mean_size": 3.7, "mean_absolute_difference_in_changes_between_members_as_percent_of_their_mean_size": null}}}]}